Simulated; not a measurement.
{"material": "amorphous SiO₂/largely crystalline HfO₂ with an oxide layer of 50% In and 50% Nb, at 10.9×10¹⁴ cations/cm²", "family": "thinner and thicker dipole layers between amorphous silica and largely crystalline hafnia", "design": {"dopant": "Nb", "codopant": "In", "share": 50, "cations": 12}, "added_cations_1e14_per_cm2": {"In": 5.44, "Nb": 5.44}, "method": "Learned potentials made this structure. NEP89 quenched the two films, and PET-MAD relaxed them, and then, with every mass set to 25 u, melted the middle of the stack at 5000 K, held it at 3200 K for 4.5 ps, cooled it to 1400 K in 9 ps and then to 100 K, and relaxed it. r²SCAN at 500 eV (PAW, Γ point, dipole correction) then relaxed it for up to 12 steps, towards 0.12 eV/Å. Atoms tagged 0 stayed where the potentials put them, and those tagged 2 moved as one body. The undoped stacks' and crystalline oxides' values were calculated beforehand in the DFT code, with the same PAW files. A threshold shift is the vacuum step of a blank, which is the same stack with a layer of HfO₂, less this stack's. The blank's layer has as many cations as this one. What HSE06 adds to the blank is taken from a blank with eight. No cell was tested for whether bonds still join the silica to the hafnia.", "check_against_measurements": "At this dose the method failed its check. With La, Al and Y, mean shifts from the blank were 0.37 V off, where predicting no shift gives 0.29, though the three came out in the measured order. From the stack with no layer, which wasn't the check's zero, they were 0.20 V off. The measured values were interpolated or scaled from other doses, and the other elements and quantities are unchecked at this one. No measured shift was compared for In. No measured shift was compared for Nb.", "limits": "There is no silicon channel, gate metal or fixed charge, and the layer was put at the interface by hand. The potentials have no explicit long-range electrostatics. PET-MAD's energies favour large dipoles more than r²SCAN's do, so it probably exaggerates differences between layers. The slab's free faces can set its gap. The melt's height is fixed by an assumed volume for each oxide, which the added thickness mostly repeats.", "note": "This is one small glass. Its step scatters from glass to glass by 0.6 to 1.2 V, depending on the layer, so only the mean of many is a prediction. A state's shares are as the DFT code divides it among the atoms, and another division would give other shares.", "zero_of_the_shifts": "The blank only adds HfO₂ to HfO₂, which should shift nothing, yet its vacuum step lies 0.41 ± 0.05 V from that of the stack with no layer, for an unknown cause. So the zero of these shifts is unsure by about that much, and those from the blank were mostly more negative than the measured ones. This layer's mean shift is negative from the blank and positive from the stack with no layer, so the calculation doesn't show which way it moves a threshold.", "threshold_shift_of_all_cells_V": {"mean": -0.185, "standard_error": 0.071, "cells": 127, "mean_from_the_stack_with_no_layer": 0.226}, "r2SCAN": {"vacuum_step_hafnia_less_silica_eV": -0.962, "slab_gap_eV": 3.292, "highest_filled_state_shares": {"Si": 0.0, "O": 0.96, "Hf": 0.04, "In": 0.0, "Nb": 0.0}, "lowest_empty_state_shares": {"Si": 0.01, "O": 0.37, "Hf": 0.02, "In": 0.07, "Nb": 0.53}, "threshold_shift_V": -0.696, "largest_force_left_eV_per_angstrom": 0.077, "dopants": {"In": {"effective_coordination_number": 4.81, "oxygen_bond_angstrom": 2.112, "share_of_its_oxygens_on_Si": 0.19, "share_of_its_oxygens_on_Hf": 0.48}, "Nb": {"effective_coordination_number": 4.41, "oxygen_bond_angstrom": 1.906, "share_of_its_oxygens_on_Si": 0.28, "share_of_its_oxygens_on_Hf": 0.41}}, "Si_O_Si_bridges": 42, "oxygens_on_one_Si": 12, "O_O_bonds": 0}, "structure_from_the_learned_potentials": {"cell_angstrom": [10.5, 10.5, 31.0], "elements": "Si O Si Si Si O O O O Si O O Si O O O O O Si O O Si O O Si Si O Si O Si O O O O Si O O Si O Si O O O Si Si O Si Si Si O Si O O O Si O O O O O O O O Si O O O O O Si O O Hf O Hf O O O O O O Hf O O O Hf Hf O Hf O O Hf Hf Hf O O Hf O Hf O O Hf Hf Hf O Hf O O O Hf O O Hf Hf Hf O O O O O O Hf O O Hf O O O O O O O O O O Hf O O Hf Hf O O O O O In O O O Nb O O O O Nb O O O O Nb In O O O O Nb O Nb O O O O In In O O In Nb O In", "tags": "000010011100010000011100110110011101101110000110110000111001101111001000221212122212212122222111211121122122221122122121122111222221111112111111111111111111111111111111111111111111", "positions_angstrom": [[8.664, 9.329, 6.414], [10.185, 8.838, 6.354], [7.684, 6.596, 6.268], [7.259, 2.282, 8.694], [7.922, 9.03, 11.657], [2.057, 10.131, 6.336], [5.978, 1.662, 7.9], [5.251, 5.279, 10.767], [6.501, 9.868, 12.094], [2.797, 2.373, 9.273], [9.453, 3.037, 5.421], [3.985, 9.291, 7.811], [4.941, 5.082, 6.441], [7.708, 1.524, 10.018], [10.035, 4.465, 7.67], [1.264, 8.725, 8.399], [8.048, 9.364, 7.935], [1.68, 3.224, 8.467], [7.469, 8.053, 8.734], [3.817, 0.209, 12.314], [3.285, 7.63, 9.667], [2.301, 0.51, 11.624], [6.226, 5.941, 5.924], [8.746, 0.332, 5.804], [5.26, 4.393, 9.393], [5.784, 5.127, 12.298], [8.416, 2.32, 7.578], [8.667, 1.175, 11.242], [4.127, 3.248, 9.526], [5.539, 1.998, 6.354], [4.389, 0.881, 6.084], [1.098, 3.253, 13.913], [0.953, 7.37, 10.798], [9.059, 3.884, 13.521], [3.386, 0.126, 7.125], [2.331, 1.852, 10.735], [0.556, 4.93, 10.154], [2.026, 5.938, 6.288], [10.022, 2.078, 11.41], [4.906, 9.537, 11.872], [6.744, 3.745, 9.202], [6.88, 1.986, 5.431], [7.811, 8.13, 5.666], [4.512, 8.522, 9.112], [0.859, 4.606, 8.584], [8.111, 1.43, 12.757], [1.654, 4.808, 14.104], [1.22, 8.806, 6.778], [0.65, 5.925, 11.456], [5.054, 5.84, 13.584], [9.922, 4.499, 6.041], [8.8, 5.603, 5.645], [1.813, 5.718, 7.889], [5.887, 7.891, 8.593], [8.642, 5.471, 13.281], [1.748, 5.403, 12.563], [9.005, 10.109, 11.088], [4.932, 5.23, 8.044], [3.539, 5.602, 5.822], [1.929, 9.738, 10.714], [7.293, 8.396, 17.806], [0.9, 5.006, 5.525], [4.844, 9.582, 10.268], [1.826, 8.351, 9.872], [7.749, 8.048, 10.361], [8.348, 8.65, 13.173], [4.967, 3.49, 6.13], [1.839, 7.519, 6.035], [0.638, 5.575, 15.062], [8.409, 1.913, 6.007], [7.998, 6.759, 7.882], [3.024, 1.074, 8.368], [6.258, 5.249, 24.053], [7.37, 3.499, 23.763], [4.514, 10.412, 21.381], [10.091, 10.496, 23.565], [6.151, 3.897, 15.874], [7.7, 1.75, 25.577], [4.307, 9.464, 14.833], [4.891, 1.746, 25.529], [10.09, 3.492, 23.561], [3.594, 10.496, 25.152], [0.833, 1.643, 21.74], [2.122, 10.495, 23.76], [7.371, 0.001, 23.764], [2.28, 5.313, 20.033], [1.006, 1.746, 24.042], [6.155, 5.199, 21.84], [1.008, 8.746, 24.045], [2.45, 8.747, 25.575], [2.449, 1.749, 25.568], [8.846, 3.496, 25.15], [1.008, 5.245, 24.043], [7.299, 1.393, 20.342], [6.08, 1.772, 21.915], [9.561, 10.116, 17.247], [6.259, 8.75, 24.051], [3.648, 1.797, 21.517], [10.166, 6.87, 21.503], [8.446, 10.08, 20.289], [4.842, 10.499, 23.569], [7.098, 3.231, 17.607], [9.982, 3.529, 21.434], [8.845, 10.498, 25.152], [7.702, 5.247, 25.579], [10.099, 0.038, 21.425], [10.144, 1.747, 25.522], [4.892, 5.248, 25.528], [2.12, 6.996, 23.761], [6.256, 1.749, 24.052], [2.842, 7.223, 15.191], [8.822, 7.119, 19.993], [3.594, 6.995, 25.153], [3.592, 3.496, 25.152], [7.796, 6.721, 16.534], [10.089, 6.995, 23.561], [4.892, 8.746, 25.525], [3.637, 5.352, 21.554], [2.449, 5.246, 25.574], [5.712, 7.136, 16.052], [0.372, 9.606, 19.663], [8.848, 6.996, 25.153], [7.702, 8.752, 25.579], [8.3, 6.127, 14.72], [4.774, 3.518, 21.312], [6.387, 3.426, 19.764], [4.841, 6.997, 23.568], [10.144, 5.244, 25.518], [4.841, 3.496, 23.57], [2.121, 3.498, 23.757], [10.144, 8.742, 25.521], [8.833, 5.225, 21.722], [0.352, 8.749, 22.04], [5.863, 8.784, 21.966], [0.77, 1.894, 18.183], [4.789, 7.087, 21.402], [8.886, 3.833, 19.592], [7.37, 7.0, 23.769], [9.057, 8.747, 18.738], [7.477, 5.336, 20.199], [3.53, 6.987, 19.323], [4.215, 2.023, 14.712], [8.862, 1.806, 21.537], [0.88, 5.252, 21.901], [5.55, 3.574, 12.82], [5.189, 7.589, 18.112], [9.086, 2.913, 16.854], [3.414, 8.629, 21.251], [6.82, 0.049, 15.895], [5.979, 0.27, 17.573], [5.344, 1.958, 17.414], [9.588, 1.167, 14.769], [0.949, 3.678, 20.045], [4.625, 9.51, 17.68], [4.452, 7.642, 14.561], [5.744, 0.174, 19.782], [9.612, 7.314, 17.204], [7.598, 1.343, 18.33], [3.519, 3.668, 19.674], [2.159, 8.724, 19.501], [2.915, 0.45, 14.521], [4.552, 8.156, 12.602], [1.435, 0.542, 15.925], [9.787, 6.08, 12.311], [6.049, 6.773, 19.822], [10.075, 2.339, 13.327], [7.449, 5.294, 17.881], [10.382, 1.108, 16.693], [1.149, 7.105, 20.152], [1.432, 0.734, 12.981], [1.917, 8.428, 17.724], [1.398, 5.311, 18.029], [7.825, 10.416, 14.18], [2.216, 1.959, 19.93], [2.899, 10.499, 19.767], [3.108, 4.542, 14.801], [10.422, 3.91, 18.129], [4.812, 3.716, 14.581], [7.342, 5.508, 12.314], [1.16, 6.827, 16.606]]}, "structure_after_r2SCAN": {"cell_angstrom": [10.5, 10.5, 31.0], "elements": "Si O Si Si Si O O O O Si O O Si O O O O O Si O O Si O O Si Si O Si O Si O O O O Si O O Si O Si O O O Si Si O Si Si Si O Si O O O Si O O O O O O O O Si O O O O O Si O O Hf O Hf O O O O O O Hf O O O Hf Hf O Hf O O Hf Hf Hf O O Hf O Hf O O Hf Hf Hf O Hf O O O Hf O O Hf Hf Hf O O O O O O Hf O O Hf O O O O O O O O O O Hf O O Hf Hf O O O O O In O O O Nb O O O O Nb O O O O Nb In O O O O Nb O Nb O O O O In In O O In Nb O In", "tags": "000010011100010000011100110110011101101110000110110000111001101111001000221212122212212122222111211121122122221122122121122111222221111112111111111111111111111111111111111111111111", "positions_angstrom": [[8.664, 9.329, 6.414], [10.185, 8.838, 6.354], [7.684, 6.596, 6.268], [7.259, 2.282, 8.694], [8.012, 8.978, 11.592], [2.057, 10.131, 6.336], [5.978, 1.662, 7.9], [5.304, 5.321, 10.694], [6.605, 9.831, 12.031], [2.82, 2.387, 9.254], [9.453, 3.037, 5.421], [3.985, 9.291, 7.811], [4.941, 5.082, 6.441], [7.724, 1.484, 9.981], [10.035, 4.465, 7.67], [1.264, 8.725, 8.399], [8.048, 9.364, 7.935], [1.68, 3.224, 8.467], [7.469, 8.053, 8.734], [3.917, 0.196, 12.257], [3.307, 7.617, 9.665], [2.407, 0.503, 11.565], [6.226, 5.941, 5.924], [8.746, 0.332, 5.804], [5.284, 4.391, 9.365], [5.938, 5.07, 12.163], [8.416, 2.32, 7.578], [8.774, 1.11, 11.114], [4.153, 3.25, 9.497], [5.539, 1.998, 6.354], [4.389, 0.881, 6.084], [1.327, 3.195, 13.66], [0.977, 7.4, 10.767], [9.276, 3.787, 13.329], [3.386, 0.126, 7.125], [2.414, 1.873, 10.733], [0.577, 4.932, 10.14], [2.026, 5.938, 6.288], [10.158, 1.97, 11.212], [5.011, 9.528, 11.8], [6.767, 3.744, 9.192], [6.88, 1.986, 5.431], [7.811, 8.13, 5.666], [4.512, 8.522, 9.112], [0.859, 4.606, 8.584], [8.276, 1.383, 12.634], [1.827, 4.745, 13.942], [1.22, 8.806, 6.778], [0.754, 5.942, 11.41], [5.27, 5.81, 13.446], [9.922, 4.499, 6.041], [8.8, 5.603, 5.645], [1.813, 5.718, 7.889], [5.887, 7.891, 8.593], [8.785, 5.34, 13.13], [1.914, 5.428, 12.438], [9.076, 10.037, 10.957], [4.932, 5.23, 8.044], [3.539, 5.602, 5.822], [2.013, 9.75, 10.655], [7.473, 8.399, 17.535], [0.9, 5.006, 5.525], [4.895, 9.631, 10.203], [1.86, 8.359, 9.849], [7.782, 7.974, 10.337], [8.484, 8.6, 13.087], [4.967, 3.49, 6.13], [1.839, 7.519, 6.035], [0.778, 5.436, 14.921], [8.409, 1.913, 6.007], [7.998, 6.759, 7.882], [3.024, 1.074, 8.368], [6.521, 5.212, 23.721], [7.632, 3.462, 23.43], [4.735, 10.367, 21.082], [10.354, 10.459, 23.233], [6.358, 3.839, 15.645], [7.963, 1.713, 25.244], [4.511, 9.396, 14.634], [5.154, 1.709, 25.196], [10.353, 3.455, 23.228], [3.856, 10.459, 24.819], [1.101, 1.6, 21.416], [2.384, 10.458, 23.427], [7.634, -0.036, 23.431], [2.533, 5.286, 19.73], [1.269, 1.709, 23.71], [6.415, 5.164, 21.528], [1.271, 8.709, 23.712], [2.712, 8.71, 25.242], [2.712, 1.712, 25.236], [9.108, 3.459, 24.817], [1.271, 5.208, 23.711], [7.56, 1.344, 20.06], [6.334, 1.734, 21.6], [9.727, 10.032, 16.947], [6.522, 8.713, 23.719], [3.906, 1.768, 21.187], [10.418, 6.84, 21.183], [8.674, 10.04, 20.029], [5.105, 10.462, 23.236], [7.316, 3.191, 17.365], [10.236, 3.503, 21.11], [9.108, 10.461, 24.819], [7.965, 5.21, 25.246], [10.369, 0.005, 21.104], [10.406, 1.71, 25.189], [5.155, 5.21, 25.195], [2.383, 6.959, 23.428], [6.518, 1.712, 23.72], [2.952, 7.186, 14.924], [9.03, 7.093, 19.714], [3.857, 6.958, 24.82], [3.854, 3.459, 24.819], [7.965, 6.694, 16.309], [10.351, 6.958, 23.229], [5.155, 8.709, 25.192], [3.895, 5.313, 21.236], [2.712, 5.209, 25.241], [5.863, 7.066, 15.83], [0.574, 9.559, 19.333], [9.111, 6.959, 24.82], [7.965, 8.715, 25.246], [8.406, 5.996, 14.544], [5.033, 3.487, 20.984], [6.639, 3.385, 19.476], [5.104, 6.96, 23.236], [10.406, 5.207, 25.186], [5.104, 3.459, 23.237], [2.384, 3.461, 23.424], [10.407, 8.704, 25.188], [9.096, 5.185, 21.414], [0.653, 8.714, 21.695], [6.113, 8.747, 21.63], [0.904, 1.845, 18.008], [5.037, 7.054, 21.096], [9.129, 3.813, 19.268], [7.633, 6.963, 23.436], [9.244, 8.726, 18.474], [7.733, 5.321, 19.904], [3.746, 6.965, 19.023], [4.383, 1.966, 14.593], [9.136, 1.784, 21.206], [1.144, 5.237, 21.576], [5.657, 3.514, 12.635], [5.385, 7.589, 17.841], [9.317, 2.872, 16.573], [3.652, 8.582, 20.94], [6.944, 0.067, 15.691], [6.133, 0.26, 17.374], [5.528, 1.963, 17.251], [9.793, 1.105, 14.576], [1.202, 3.67, 19.739], [4.776, 9.5, 17.428], [4.592, 7.57, 14.359], [5.986, 0.12, 19.499], [9.798, 7.264, 16.96], [7.839, 1.305, 18.047], [3.775, 3.64, 19.352], [2.378, 8.686, 19.195], [3.106, 0.376, 14.428], [4.646, 8.097, 12.411], [1.629, 0.58, 15.782], [9.917, 6.094, 12.275], [6.27, 6.719, 19.511], [10.307, 2.236, 13.129], [7.662, 5.257, 17.624], [10.532, 1.079, 16.507], [1.355, 7.056, 19.794], [1.517, 0.681, 12.905], [2.143, 8.415, 17.416], [1.678, 5.26, 17.718], [8.025, 10.387, 14.061], [2.459, 1.937, 19.613], [3.106, 10.46, 19.494], [3.286, 4.509, 14.634], [10.663, 3.906, 17.809], [4.975, 3.649, 14.415], [7.516, 5.353, 12.12], [1.331, 6.802, 16.358]]}, "run_times": ["melt and quench of 2 cells with the learned potential PET-MAD, 64 runs (180 atoms): 2,372 to 5,645 s each on 4 vCPUs (AMD EPYC, Intel Xeon).", "r²SCAN relaxation, 128 runs (180 atoms): 135 to 1,018 s each on 16 vCPUs (AMD EPYC, Intel Xeon).", "HSE06 single point, 4 runs (180 atoms): 771 to 895 s each on 16 vCPUs (AMD EPYC)."]}